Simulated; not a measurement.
{"formula": "NH4NiGa2(PO4)3·2H2O", "space_group": "C2/c", "property": "lattice thermal conductivity", "of": {"temperature_K": 300}, "method": {"name": "harmonic phonons by finite displacements in r²SCAN+U", "program": "Our DFT code for the forces and phonopy 4.13 for the interpolation, with our own scripts for the force constants and sums", "known_error": "In our tests of r²SCAN, 11 of 136 crystals with a measured structure had an imaginary mode, and in 7 crystals whose lowest mode was at 20i to 73i cm⁻¹, VASP's lay within 9 cm⁻¹ of it."}, "notes": ["Wavevectors q are in the reciprocal axes of the conventional cell.", "The remaining notes are on the crystal's structure and ground state.", "In our tests on oxides of divalent Mn or Ni, the gap in r²SCAN with a U was mostly too narrow, by up to 1.8 eV.", "r²SCAN+U can choose the wrong magnetic order, or give one to a crystal that really has none."], "caution": "Some of these results are doubtful; see the notes after them.", "values": {"conductivity_W_per_m_K": null}, "structure": {"cell": {"a": 13.309, "b": 10.105, "c": 8.89, "beta": 107.51}, "sites": [["N", "4e", 0, 0.127, 0.25], ["H", "8f", 0.0373, 0.1867, 0.3422], ["H", "8f", 0.0523, 0.0655, 0.2184], ["H", "8f", 0.1404, 0.2756, 0.0438], ["H", "8f", 0.1456, 0.1276, 0.9934], ["Ni", "4e", 0, 0.7754, 0.25], ["Ga", "8f", 0.171, 0.4261, 0.5683], ["P", "4e", 0, 0.5008, 0.25], ["P", "8f", 0.211, 0.1267, 0.6797], ["O", "8f", 0.0575, 0.4085, 0.3853], ["O", "8f", 0.073, 0.4012, 0.6994], ["O", "8f", 0.1001, 0.1011, 0.687], ["O", "8f", 0.0987, 0.2036, 0.9814], ["O", "8f", 0.2053, 0.4086, 0.1609], ["O", "8f", 0.2274, 0.0411, 0.5458], ["O", "8f", 0.2365, 0.2724, 0.657]], "relaxed_in": "r²SCAN+U (U = 2.4 eV on Ni)", "starting_structure": "a calculated one from the Materials Project"}, "ground_state": {"method": "r²SCAN+U", "program": "our DFT code", "energy_above_hull_meV_per_atom": 0, "magnetic_order": "ferromagnetic", "kind_of_order_is_decided_in_this_method": false}, "notes_on_the_results": {"notes": ["No conductivity was calculated, since the Boltzmann equation needs every phonon to be real.", "There are imaginary modes at 6 of the 6 wavevectors that were calculated. The lowest calculated mode is 122i cm⁻¹ at q = (1/2, 1/2, 0). It has 83% of its kinetic energy on H. H moves furthest. So the crystal would distort at 0 K, unless zero-point motion prevents it. Heat can make such a structure stable, which harmonic phonons can't show.", "The remaining notes are on the crystal's structure and ground state.", "The magnetic order is undecided, since the lowest states are too close to rank with confidence.", "The gap depends on the order: in r²SCAN+U and on the same k-points, another state, with opposed spins and no net moment, has a gap that is 0.05 eV wider."]}, "run_times": {"this_property": ["Our DFT code, r²SCAN+U single point, 398 runs (spin-polarised): from 25 s (58 atoms, 32 k-points) to 5.6 min (116 atoms, 16 k-points) on 16 vCPUs, summing to 13 h.", "Our DFT code, PBEsol+U single point (58 atoms, 18 k-points, spin-polarised): 18 s on 16 vCPUs (Intel Xeon).", "Our DFT code, PBEsol+U relaxation, 2 runs (58 atoms, spin-polarised): 57 s (72 k-points, 2 steps) and 1.8 min (18 k-points, 10 steps) on 16 vCPUs (Intel Xeon).", "Our DFT code, PBEsol+U single point with band energies, 2 runs (58 atoms, 72 k-points, spin-polarised): 58 s (bands at 40 k-points) and 98 s (bands at 69 k-points) on 16 vCPUs (Intel Xeon).", "Our DFT code, PBEsol+U DFPT permittivity and Born charges with their ground state (58 atoms, 18 k-points, further k-points of its own for the field's response, spin-polarised): 3.2 min on 16 vCPUs (Intel Xeon).", "phonopy, phonon spectrum and thermal properties from given force constants (58 atoms): 29 s on 4 vCPUs (AMD EPYC).", "phonopy, phonon density of states from given force constants (58 atoms): 8 s on 4 vCPUs (AMD EPYC).", "Together these used 206 vCPU-hours."]}}